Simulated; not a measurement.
{"formula": "MnCoB", "space_group": "Fmmm", "property": "electric field gradients and quadrupole couplings", "method": {"name": "r²SCAN", "program": "dft", "known_error": "In our tests on 74 crystals, none a known magnet or with a U, 83 quadrupole couplings lay typically 10% from the measured ones, but small ones can be far off, and in four salts with nearly degenerate d orbitals Fe's Mössbauer splittings were mostly 1.6 to 3 times too large."}, "notes": ["The gradients are for atoms at rest. Vzz is the tensor's principal value of largest size. A coupling is the size of eQVzz/h, for the isotope's tabulated quadrupole moment Q (Stone, IAEA, INDC(NDS)-0833, 2021).", "The remaining notes are on the crystal's structure and ground state.", "r²SCAN puts the magnetic metals Cr, Fe and Co too low in energy beside many of their compounds, so one that has been made can seem unstable, most of all where that element is among its competing phases.", "r²SCAN can give a metal moments that are too large, or that the real one lacks, and can choose the wrong order."], "caution": "Some of these results are doubtful; see the notes after them.", "structure": {"cell": {"a": 4.197, "b": 7.124, "c": 7.309}, "sites": [["Mn", "8h", 0, 0.163, 0], ["Co", "8i", 0, 0, 0.3352], ["B", "8f", 0.25, 0.25, 0.25]], "relaxed_in": "r²SCAN", "starting_structure": "a calculated one from the Materials Project"}, "values": {"sites": {"Mn": {"Vzz_1e21_V_per_m2": 3.95, "asymmetry": 0.4, "isotope": "55Mn", "quadrupole_coupling_size_MHz": 31.6, "highest_NQR_line_MHz": 9.19}, "Co": {"Vzz_1e21_V_per_m2": 1.18, "asymmetry": 0.62, "isotope": "59Co", "quadrupole_coupling_size_MHz": 11.9, "highest_NQR_line_MHz": 2.46}, "B": {"Vzz_1e21_V_per_m2": 0.83, "asymmetry": 0.48, "Vzz_axis": "towards a neighbouring B", "isotope": "11B", "quadrupole_coupling_size_MHz": 0.819, "highest_NQR_line_MHz": 0.425}}}, "ground_state": {"method": "r²SCAN", "program": "dft", "energy_above_hull_meV_per_atom": 152, "magnetic_order": "ferrimagnetic"}, "notes_on_the_results": {"notes": ["By Löwdin's projections, B's p orbital along the axis of Vzz holds 0.82 electrons, and the two across it 1.03 each on average. These counts move charge from anions to cations, so they compare only between sites with like neighbours, and to about 0.03 electron. In our tests such counts followed large changes of a gradient, but not always those of about 10%.", "At Mn and Co, a coarser mesh of k-points may change the gradient by up to a quarter, or by 0.04 × 10²¹ V/m² where it is small.", "The gradients are those of the magnetic state, whose order, uneven filling of the orbitals or slight distortion can give a site a gradient or an asymmetry that the structure's symmetry forbids. Where it makes a site's atoms differ, the largest is given. Vzz runs from +2.35 to +3.95 at Mn. An NQR line leaves out the hyperfine field of that order, which would split it.", "The remaining notes are on the crystal's structure and ground state.", "The crystal lies 152 meV per atom above another structure of this formula, one from Alexandria in space group Pmma.", "In its magnetic order, a distortion shifts atoms by up to 0.04 Å, which is averaged out in the structure that is given."]}, "run_times": {"this_property": ["r²SCAN single point with electric field gradients, 2 runs (6 atoms, spin-polarised): 28 s (15×15×15 k-mesh) and 63 s (20×20×20 k-mesh) on 16 vCPUs (AMD EPYC).", "r²SCAN single point (6 atoms, 12×12×12 k-mesh, spin-polarised): 86 s on 4 vCPUs (AMD EPYC).", "Together these used 30 vCPU-minutes."]}}